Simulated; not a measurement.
{"formula": "YGa5Al", "space_group": "P4/mmm", "property": "electric field gradients and quadrupole couplings", "method": {"name": "r²SCAN", "program": "dft", "known_error": "In our tests on 74 crystals, 83 quadrupole couplings of various elements lay typically 10% from the measured ones, and within 25% four times in five, though small ones can be far off."}, "notes": ["The gradients are for atoms at rest. Vzz is the tensor's principal value of largest size. A coupling is the size of eQVzz/h, for the isotope's tabulated quadrupole moment Q (Stone, IAEA, INDC(NDS)-0833, 2021). A site's number counts its element's sites in the structure's order."], "caution": "Some of these results are doubtful; see the notes after them.", "values": {"sites": {"Y": {"Vzz_1e21_V_per_m2": 1.32, "asymmetry": 0.0}, "Ga1": {"Vzz_1e21_V_per_m2": 9.07, "asymmetry": 0.0, "isotope": "69Ga", "quadrupole_coupling_size_MHz": 37.5, "highest_NQR_line_MHz": 18.7}, "Ga2": {"Vzz_1e21_V_per_m2": 1.48, "asymmetry": 0.99, "isotope": "69Ga", "quadrupole_coupling_size_MHz": 6.11, "highest_NQR_line_MHz": 3.52}, "Al": {"Vzz_1e21_V_per_m2": -0.81, "asymmetry": 0.0, "Vzz_axis": "along c", "isotope": "27Al", "quadrupole_coupling_size_MHz": 2.88, "highest_NQR_line_MHz": 0.863}}}, "structure": {"cell": {"a": 4.092, "c": 8.018}, "sites": [["Y", "1a", 0, 0, 0], ["Ga", "1c", 0.5, 0.5, 0], ["Ga", "4i", 0, 0.5, 0.2855], ["Al", "1d", 0.5, 0.5, 0.5]], "relaxed_in": "r²SCAN", "starting_structure": "a calculated one from the Alexandria database"}, "ground_state": {"method": "r²SCAN", "program": "dft", "energy_above_hull_meV_per_atom": 120, "magnetic_order": "none"}, "notes_on_the_results": {"notes": ["By Löwdin's projections, Al's p orbital along the axis of Vzz holds 0.70 electrons, and the two across it 0.68 each on average. These counts move charge from anions to cations, so they compare only between sites with like neighbours, and to about 0.03 electron. In our tests an imbalance of under 0.2 electron followed the gradient poorly.", "At Y, Ga1 and Ga2, a coarser mesh of k-points may change the gradient by up to a quarter, or by 0.04 × 10²¹ V/m² where it is small.", "Where the asymmetry is near 1, Vzz's sign and axis say little."]}, "run_times": {"this_property": ["r²SCAN single point with electric field gradients (7 atoms, 2,744 k-points): 16 s on 16 vCPUs (Intel Xeon).", "r²SCAN single point with electric field gradients (7 atoms, 1,352 k-points): 28 s on 4 vCPUs (Intel Xeon).", "r²SCAN single point (7 atoms, 648 k-points): 13 s on 4 vCPUs (Intel Xeon).", "Together these used 7.0 vCPU-minutes."]}}